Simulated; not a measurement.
{"formula": "CuMg6ZnO8", "space_group": "P4/mmm", "property": "Bader charges", "method": {"name": "r²SCAN+U (U = 3 eV on Cu), with Bader's analysis of the density", "program": "our DFT code", "known_error": "In our tests on over 100 crystals, our DFT code's and VASP's mean charges of an element differed by 0.01 e in the median, and by about 0.3 e at most, in perchlorates, where our DFT code's match a calculation with all the electrons."}, "notes": ["Sites are numbered by element in the order of the structure's list, and are given only where an element's atoms differ by 0.05 e or more.", "A Bader charge is not an oxidation state: in a salt it's usually smaller, and in an alloy it also counts how the atoms share the space.", "Our own script averages the atoms' charges, and gives any maximum of the density on a bond between two like atoms of a non-metal or metalloid to those atoms.", "The remaining notes are on the crystal's structure and ground state.", "In our tests on ten oxides and oxychlorides of divalent Cu, the gap in r²SCAN with a U missed measured ones by 0.4 eV on average, and was from 1.0 too narrow to 0.4 too wide.", "r²SCAN+U can choose the wrong magnetic order, or give one to a crystal that really has none."], "caution": "The crystal's structure or ground state is in some doubt; see the notes after the results.", "structure": {"cell": {"a": 4.25, "c": 8.308}, "sites": [["Cu", "1a", 0, 0, 0], ["Mg", "1b", 0, 0, 0.5], ["Mg", "1d", 0.5, 0.5, 0.5], ["Mg", "4i", 0, 0.5, 0.2459], ["Zn", "1c", 0.5, 0.5, 0], ["O", "2e", 0, 0.5, 0.5], ["O", "2f", 0, 0.5, 0], ["O", "2g", 0, 0, 0.2457], ["O", "2h", 0.5, 0.5, 0.2529]], "relaxed_in": "r²SCAN+U (U = 3 eV on Cu)", "starting_structure": "a calculated one from the Alexandria database"}, "values": {"mean_charges_e": {"Cu": 1.18, "Mg": 1.75, "Zn": 1.31, "O": -1.62}, "charges_of_unlike_sites_e": {"O1": -1.74, "O2": -1.45, "O3": -1.62, "O4": -1.67}, "mean_basin_volumes_Å3": {"Cu": 8.5, "Mg": 4.5, "Zn": 8.4, "O": 13.3}}, "ground_state": {"method": "r²SCAN+U", "program": "our DFT code", "energy_above_hull_meV_per_atom": 39, "magnetic_order": "antiferromagnetic", "kind_of_order_is_decided_in_this_method": false}, "notes_on_the_results": {"notes": ["The remaining notes are on the crystal's structure and ground state.", "The magnetic order is undecided, since the lowest states are too close to rank with confidence."]}, "run_times": {"this_property": ["Our DFT code, r²SCAN+U single point with Bader charges (32 atoms, 144 k-points, spin-polarised): 45 s on 16 vCPUs (AMD EPYC)."]}}